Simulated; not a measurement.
{"material": "amorphous Nb₂O₅", "defect": "Co in place of Nb", "method": "These results are calculated by density functional theory, in the hybrid HSE06 unless a key names another functional. The film is modelled by 6 periodic cells, with no surface, which were chosen from 8 for a low energy and a wide gap. First the learned potential PET-MAD-S 1.6 quenched them from the melt at about 60 K/ps, with springs to keep hot anions from pairing. r²SCAN then aged each by keeping whichever of over 100 local disturbances lowered it, and r²SCAN+rVV10 relaxed it to zero stress. Plain r²SCAN then relaxed its atoms once more. Each site is a random Nb atom of a cell. The film only relaxes about the defect, and isn't melted or annealed with it, so an impurity that was there during growth may be bonded otherwise. Our plane-wave PAW DFT code relaxed each charge at fixed volume and spin, first in r²SCAN (500 eV) from distorted starts and from the neighbouring charges' structures, and then in HSE06 (450 eV) from the best of those, and at some sites also from the bond that two holes make in the cell with nothing added, at Γ. Spin–orbit coupling and zero-point motion are left out. Charged cells have Kumagai and Oba's correction, and vertical levels that of Gake et al., both in our own code, with the film's dielectric constants from perturbation theory in r²SCAN, at Γ in one to three of its cells. A carrier that is trapped away from the defect gets a point charge of its own, even in a neutral cell. Where such a neutral has one pair and no spin, the defect's point charge is shifted by the dipole of the ions' moves. With a distant carrier the correction is rough, and can be off by more than the error stated below.", "known_error": "In our tests, mostly on vacancies, H and main-group guests in oxides and nitrides, a site's thermodynamic level in HSE06 moved by 0.05 eV in VASP at the same structures (root mean square), by 0.2 in a cell four times as large, and by 0.2 with 60% more starts, which moved a mean of six sites by 0.1. Most hardly moved, and a few by 1 eV or more. Those starts moved HSE06's vertical levels by 0.4 eV, and formation energies in both HSE06 and r²SCAN by 0.2, apart from two sites in Si₃N₄. Where we compared them, HSE06's gaps of such cells lay from about 1.5 eV under measured ones (SiO₂ and AlN) to about 1 over (Nb₂O₅), so whether a level near an edge is in a real film's gap isn't settled.", "check_against_measurements": "In HSE06, eleven vertical levels in amorphous oxides were 0.9 eV from measured absorption, photoemission and detrapping energies (root mean square), which misses our bar of 0.6, though an absorption also has the attraction that these leave out. The error in a change was 1.2 eV, against 2.1 for predicting none. HSE06's thermodynamic levels in two silicate glasses failed against redox potentials in melts: under 80% of pairs were in order, and changes were worse than predicting none. A melt compensates each charge and these cells don't, and the errors follow the defect's charge, by about 1 eV for each unit.", "warnings": ["Some of these results are doubtful; see the notes after them."], "definitions": "A level is the Fermi level at which two relaxed charges are equal in energy, whatever barrier lies between them. A vertical level keeps the atoms of its first charge, and has no attraction between electron and hole. Each method's edges are its own highest filled and lowest empty levels of the same cell with nothing added. They can be tail states, and they and the film's own traps can lie on the miscoordinated atoms that a fast quench leaves. U is the level at which a charge gains an electron less that at which it loses one. It is given only at sites where every carrier is on or beside the defect, and the spin on the Co changes in both steps with no bond between anions made or broken, so its mean needn't be the difference of the mean levels. A carrier counts as spread if under about half of it lies in a sphere of 15 atoms' volume. So small a cell can't hold a shallow, hydrogen-like state. A state with no unpaired electron is spin-restricted. Each method has its own state of each charge, which is the lowest that it found before any correction, except that one with a spread carrier has to be 0.7 eV lower to count, and one with a carrier trapped elsewhere 0.5 eV. Charges that weren't tried can be lower, as the film itself can trap further carriers. A bond is any contact within 0.45 Å of the covalent radii's sum that no third atom bridges at over 80°. But two cations, or two anions, that have two N or O neighbours in common count as bonded only if they share a filled orbital near the gap. Formation energies have the Fermi level at the method's own valence edge, and exchange atoms with fcc Co and bcc Nb. They leave out what the glass itself gained, where undoing the defect shows a gain. If the Co held all the change, its formal valence would be the charge plus 5. An atom's spin or share is that in its Voronoi cell. Where a state lists contacts between the film's cations, two that have an N or O neighbour in common appear only if they share a filled orbital near the gap. A real bond can be missing from that list.", "charges_tried": ["0", "−1", "−2", "−3", "−4"], "site": "5 of 6", "place_angstrom": [0.87, 10.51, 2.73], "bonds_of_the_Nb_that_was_there_in_r2scan": "O at 1.81, O at 1.89, O at 1.89, O at 1.90, O at 2.31 Å", "the_host_cells_atoms_by_number_of_bonds_in_r2scan": {"Nb": {"4": 1, "5": 11, "6": 17, "7": 1}, "O": {"1": 2, "2": 53, "3": 20}}, "structure_before_relaxing_made_from_the_r2scan_host": {"lattice_angstrom": [[11.765, 0.346, 0.463], [0.338, 11.772, 0.193], [0.458, 0.195, 11.737]], "positions_angstrom": {"Nb1": [0.79, 10.2, 6.24], "Nb2": [12.47, 1.19, 11.89], "Nb3": [1.49, 6.69, 4.78], "Nb4": [5.29, 5.58, -1.07], "Nb5": [4.36, 4.09, 1.73], "Nb6": [7.55, 4.98, 6.65], "Nb7": [2.2, 2.2, 2.09], "Nb8": [11.24, 4.15, 4.34], "Nb9": [8.35, 6.76, 0.3], "Nb10": [4.8, 3.25, 8.21], "Nb11": [9.08, 1.04, 11.5], "Nb12": [4.01, 11.77, 6.88], "Nb13": [5.08, 6.5, 4.51], "Nb14": [8.34, 4.84, 3.07], "Nb15": [8.82, 11.55, 6.56], "Nb16": [6.08, 11.18, 3.95], "Nb17": [5.52, 1.91, 11.16], "Nb18": [8.27, 1.8, 3.25], "Nb19": [3.33, 7.57, 1.54], "Nb20": [2.2, 5.88, 8.24], "Nb21": [0.61, 7.03, 11.44], "Nb22": [7.99, 2.19, 8.16], "Nb23": [2.38, 4.13, 10.76], "Nb24": [4.65, 8.54, 8.69], "Nb25": [7.08, 8.17, 2.81], "Nb26": [10.36, 7.91, 3.52], "Nb27": [7.58, 8.54, 6.24], "Nb28": [1.49, 10.06, 9.87], "Nb29": [3.66, 10.77, 0.98], "O30": [5.0, 7.68, 2.79], "O31": [10.03, 5.67, 3.71], "O32": [2.4, 11.08, 11.59], "O33": [6.15, 8.44, 7.46], "O34": [8.79, 1.87, 9.79], "O35": [7.27, 10.56, 5.39], "O36": [6.18, 8.22, 4.78], "O37": [1.01, 4.97, 4.19], "O38": [5.41, 7.64, 10.11], "O39": [1.24, 6.86, 9.46], "O40": [8.56, 4.01, 7.96], "O41": [12.62, 10.05, 8.58], "O42": [7.14, 1.39, 11.82], "O43": [10.91, 3.61, 5.91], "O44": [2.01, 7.26, 0.27], "O45": [4.13, 2.13, 1.07], "O46": [5.83, 4.9, 9.09], "O47": [11.71, 11.99, 1.97], "O48": [2.35, 9.48, 2.19], "O49": [8.15, 4.3, 5.12], "O50": [5.01, 11.99, 11.35], "O51": [-0.39, 7.15, 4.54], "O52": [7.17, 3.37, 2.74], "O53": [10.77, 10.81, 6.53], "O54": [2.12, 0.3, 1.94], "O55": [8.61, 5.14, 1.19], "O56": [8.76, 0.69, 4.69], "O57": [9.37, 1.28, 7.24], "O58": [3.56, 5.47, 10.35], "O59": [3.63, 4.52, 7.63], "O60": [12.64, 12.24, 10.32], "O61": [10.8, 1.99, 11.67], "O62": [3.57, 7.28, 7.94], "O63": [3.97, 2.9, 10.03], "O64": [6.37, 3.26, 7.07], "O65": [7.06, 0.58, 7.3], "O66": [2.55, 4.09, 1.18], "O67": [3.44, 6.8, 5.23], "O68": [3.22, 9.37, 9.68], "O69": [2.2, 11.53, 6.79], "O70": [5.84, 5.68, 6.0], "O71": [1.29, 6.07, 6.66], "O72": [4.59, 11.41, 5.15], "O73": [4.83, 11.02, 2.43], "O74": [0.92, 5.17, 11.52], "O75": [8.89, 7.62, 2.11], "O76": [12.29, 9.37, 11.46], "O77": [0.57, 2.5, 2.91], "O78": [7.6, 6.19, 10.76], "O79": [6.26, 2.19, 9.37], "O80": [4.62, 9.24, 12.29], "O81": [9.64, 3.17, 3.31], "O82": [1.54, 4.19, 9.13], "O83": [4.03, 1.69, 7.37], "O84": [4.74, 5.02, 3.33], "O85": [11.38, 7.35, 1.97], "O86": [6.39, 1.06, 3.55], "O87": [2.25, 7.05, 3.0], "O88": [1.86, 2.34, 11.74], "O89": [3.43, 2.86, 3.23], "O90": [4.37, 5.96, 0.87], "O91": [8.67, 0.84, 1.8], "O92": [1.03, 11.16, 4.41], "O93": [6.87, 7.86, 0.9], "O94": [7.15, 10.0, 2.79], "O95": [8.67, 8.35, 4.41], "O96": [5.46, 3.9, 0.05], "O97": [7.09, 6.17, 3.48], "O98": [10.44, 7.38, 11.3], "O99": [9.7, 11.16, 11.33], "O100": [4.34, -1.3, 7.75], "O101": [11.19, 9.64, 3.36], "O102": [1.41, 8.65, 5.49], "O103": [8.65, 9.69, 7.24], "O104": [8.22, 6.78, 6.69], "Co105": [0.87, 10.51, 2.73]}}, "gap_in_hse06_ev": 4.34, "gap_in_r2scan_ev": 3.25, "levels": [{"charges": "0/−1", "above_valence_edge_in_hse06_ev": null, "below_conduction_edge_in_hse06_ev": null, "notes_on_hse06": ["Here there is no value, as at charge −1 two holes may do better in the bond that they make in the cell with nothing added, which the search didn't settle."]}, {"charges": "−1/−2", "above_valence_edge_in_hse06_ev": null, "below_conduction_edge_in_hse06_ev": null, "notes_on_hse06": ["Here there is no value, as at charge −1 two holes may do better in the bond that they make in the cell with nothing added, which the search didn't settle."]}, {"charges": "−2/−3", "above_valence_edge_in_hse06_ev": 2.52, "below_conduction_edge_in_hse06_ev": 1.81, "above_valence_edge_in_r2scan_ev": 2.17}, {"charges": "−3/−4", "above_valence_edge_in_hse06_ev": 4.0, "below_conduction_edge_in_hse06_ev": 0.33, "above_valence_edge_in_r2scan_ev": 3.21, "notes_on_hse06": ["Here a carrier lies mainly on the film's atoms beyond the defect's first neighbours at charge −4, in a trap that the film has anyway or that the defect made."]}, {"charges": "0/−2", "above_valence_edge_in_hse06_ev": 1.65, "below_conduction_edge_in_hse06_ev": 2.69, "above_valence_edge_in_r2scan_ev": 0.92, "notes_on_hse06": ["Here a carrier lies mainly on the film's atoms beyond the defect's first neighbours at charge 0, in a trap that the film has anyway or that the defect made."]}], "vertical_levels": [{"from_charge": "−2", "to_charge": "−1", "above_valence_edge_in_hse06_ev": 0.14, "below_conduction_edge_in_hse06_ev": 4.2}, {"from_charge": "−2", "to_charge": "−3", "above_valence_edge_in_hse06_ev": 3.72, "below_conduction_edge_in_hse06_ev": 0.62}, {"from_charge": "−3", "to_charge": "−2", "above_valence_edge_in_hse06_ev": 1.48, "below_conduction_edge_in_hse06_ev": 2.85}], "gained_by_the_glass_itself_in_hse06_ev": 0.03, "gained_by_the_glass_itself_in_r2scan_ev": 0.04, "states_in_hse06": [{"charge": "0", "unpaired_electrons": 4, "carriers": "some trapped elsewhere in the film", "lowest_of_the_charges_tried_at_fermi_levels": "unknown, as one charge has no reliable energy", "formation_energy_in_r2scan_ev": 8.57, "correction_included_in_hse06_ev": 0.05, "bonds_of_the_added_Co": "O at 1.76, O at 1.82, O at 1.91, O at 1.93 Å", "new_bonds_between_anions": ["O44–O90 at 1.44 Å"], "atoms_with_most_spin": [{"atom": "Co105", "spin": 3.17}, {"atom": "O92", "spin": 0.28, "from_the_added_atom_angstrom": 1.8, "bonds": "Co at 1.76, Nb at 1.89 Å"}, {"atom": "O47", "spin": 0.18, "from_the_added_atom_angstrom": 1.8, "bonds": "Co at 1.82, Nb at 1.84 Å"}, {"atom": "O101", "spin": 0.11, "from_the_added_atom_angstrom": 1.9, "bonds": "Nb at 1.79, Co at 1.91 Å"}], "trapped_pairs": [{"what": "two holes, in a new bond", "mainly_on": [{"atom": "O44", "from_the_added_atom_angstrom": 4.2, "bonds": "O at 1.44, Nb at 2.04, Nb at 2.16 Å"}, {"atom": "O90", "from_the_added_atom_angstrom": 5.1, "bonds": "O at 1.44, Nb at 1.90 Å"}]}], "other_minima": [{"uncorrected_energy_over_this_in_hse06_ev": 1.13, "unpaired_electrons": 4, "carriers": "on or beside the defect"}, {"uncorrected_energy_over_this_in_hse06_ev": 1.24, "unpaired_electrons": 2, "carriers": "on or beside the defect"}, {"uncorrected_energy_over_this_in_hse06_ev": 1.28, "unpaired_electrons": 2, "carriers": "on or beside the defect"}, {"uncorrected_energy_over_this_in_hse06_ev": 1.31, "unpaired_electrons": 4, "carriers": "on or beside the defect"}, {"uncorrected_energy_over_this_in_hse06_ev": 1.55, "unpaired_electrons": 2, "carriers": "on or beside the defect"}, {"uncorrected_energy_over_this_in_hse06_ev": 1.66, "unpaired_electrons": 0, "carriers": "on or beside the defect"}], "unpaired_electrons_tried_in_either_method": [0, 2, 4], "starts": {"HSE06": 10, "r²SCAN": 32}, "largest_force_ev_per_angstrom": 0.051, "relaxed_positions_of_atoms_that_moved_over_0.15_angstrom": {"Nb3": [1.32, 6.76, 5.04], "Nb4": [5.33, 5.72, -1.21], "Nb5": [5.1, 3.75, 2.02], "Nb7": [2.34, 2.31, 2.03], "Nb9": [8.28, 6.59, 0.27], "Nb11": [9.32, 0.88, 11.23], "Nb13": [4.99, 6.38, 4.6], "Nb14": [8.43, 5.06, 3.07], "Nb15": [8.79, 11.51, 6.32], "Nb17": [5.83, 1.5, 10.92], "Nb18": [8.22, 1.84, 3.06], "Nb19": [3.14, 7.93, 1.99], "Nb20": [2.29, 5.8, 8.36], "Nb22": [8.15, 2.16, 7.97], "Nb23": [2.62, 4.19, 10.96], "Nb25": [7.03, 8.04, 2.88], "O30": [4.85, 7.62, 2.82], "O34": [9.11, 1.63, 9.46], "O36": [6.08, 8.09, 4.78], "O37": [0.86, 5.09, 4.31], "O39": [1.29, 6.74, 9.57], "O41": [12.51, 10.21, 8.67], "O42": [7.37, 0.56, 11.22], "O44": [2.07, 7.38, 0.35], "O45": [5.5, 2.31, 0.7], "O46": [6.05, 4.85, 9.11], "O48": [2.24, 9.69, 2.14], "O51": [-0.51, 7.27, 4.64], "O52": [6.96, 3.49, 2.74], "O53": [10.7, 10.97, 6.61], "O54": [2.29, 0.54, 1.76], "O55": [8.47, 4.94, 1.13], "O56": [8.75, 0.63, 4.33], "O57": [9.24, 1.51, 6.66], "O58": [3.79, 5.53, 10.31], "O59": [3.77, 4.5, 7.72], "O63": [4.27, 2.86, 10.07], "O65": [7.25, 0.38, 7.33], "O66": [3.22, 3.71, 0.99], "O71": [1.3, 5.94, 6.84], "O74": [1.27, 5.24, 11.71], "O75": [8.8, 7.15, 2.28], "O76": [12.41, 9.24, 11.52], "O77": [0.81, 2.69, 2.97], "O78": [7.72, 6.33, 10.55], "O79": [6.49, 2.08, 9.23], "O81": [9.55, 3.28, 3.22], "O82": [1.79, 4.13, 9.31], "O84": [4.59, 4.99, 3.33], "O86": [6.39, 1.06, 3.37], "O87": [1.97, 7.43, 3.35], "O89": [3.94, 2.48, 2.98], "O90": [2.98, 6.4, 0.88], "O91": [8.52, 1.09, 1.49], "O92": [1.0, 10.89, 4.43], "O94": [6.98, 9.85, 2.78], "O95": [8.53, 8.28, 4.36], "O96": [5.43, 4.99, 0.54], "O97": [6.91, 6.05, 3.5], "O98": [10.44, 7.23, 11.4], "O99": [10.34, 11.1, 11.28], "O101": [10.89, 9.63, 3.27], "O102": [1.29, 8.58, 5.89], "O103": [8.68, 9.63, 7.05], "Co105": [0.59, 10.51, 2.76]}}, {"charge": "−1", "unpaired_electrons": 5, "carriers": "on or beside the defect", "lowest_of_the_charges_tried_at_fermi_levels": "unknown, as one charge has no reliable energy", "bonds_of_the_added_Co": "O at 1.71, O at 1.76, O at 1.81, O at 1.89 Å", "atoms_with_most_spin": [{"atom": "Co105", "spin": 3.28}, {"atom": "O92", "spin": 0.75, "from_the_added_atom_angstrom": 1.7, "bonds": "Co at 1.71, Nb at 2.11 Å"}, {"atom": "O47", "spin": 0.36, "from_the_added_atom_angstrom": 1.8, "bonds": "Co at 1.76, Nb at 1.88 Å"}, {"atom": "O101", "spin": 0.24, "from_the_added_atom_angstrom": 1.8, "bonds": "Co at 1.81, Nb at 1.83 Å"}], "other_minima": [{"uncorrected_energy_over_this_in_hse06_ev": 0.28, "unpaired_electrons": 3}, {"uncorrected_energy_over_this_in_hse06_ev": 1.99, "unpaired_electrons": 5, "carriers": "some trapped elsewhere in the film"}], "unpaired_electrons_tried_in_either_method": [1, 3, 5], "starts": {"HSE06": 5, "r²SCAN": 23}, "largest_force_ev_per_angstrom": 0.01, "relaxed_positions_of_atoms_that_moved_over_0.15_angstrom": {"Nb2": [12.69, 1.15, 12.05], "Nb4": [5.31, 5.71, -1.26], "Nb5": [4.43, 4.42, 1.5], "Nb7": [2.37, 2.25, 2.19], "Nb8": [11.32, 4.1, 4.2], "Nb11": [9.25, 1.13, 11.52], "Nb12": [3.88, 11.88, 6.81], "Nb17": [5.68, 2.12, 11.23], "Nb19": [3.2, 7.84, 1.63], "Nb24": [4.55, 8.62, 8.59], "O32": [2.59, 11.08, 11.38], "O33": [6.02, 8.72, 7.33], "O38": [5.48, 7.74, 9.92], "O41": [12.7, 10.23, 8.54], "O42": [7.3, 1.65, 11.85], "O43": [11.12, 3.4, 5.72], "O45": [4.3, 2.42, 1.25], "O46": [5.92, 5.01, 8.93], "O47": [11.84, 11.72, 1.92], "O48": [2.33, 9.58, 2.05], "O49": [8.18, 4.47, 5.18], "O50": [5.17, 12.2, 11.55], "O54": [2.1, 0.51, 1.47], "O60": [12.61, 12.22, 10.47], "O61": [10.97, 1.94, 11.84], "O66": [2.6, 4.18, 1.34], "O69": [2.09, 11.7, 6.53], "O70": [5.78, 5.55, 5.92], "O73": [4.71, 11.09, 2.53], "O77": [0.56, 2.65, 2.56], "O84": [4.65, 4.9, 3.27], "O87": [2.12, 7.24, 3.07], "O88": [1.89, 2.44, 11.49], "O89": [3.05, 2.15, 3.75], "O90": [4.44, 6.12, 0.68], "O92": [1.0, 11.0, 4.22], "O94": [7.01, 9.92, 2.79], "O96": [5.54, 4.03, -0.13], "O100": [3.99, -1.2, 7.75], "O101": [11.02, 9.54, 3.38], "O104": [7.97, 6.82, 6.84], "Co105": [0.69, 10.28, 2.7]}}, {"charge": "−2", "unpaired_electrons": 4, "carriers": "on or beside the defect", "lowest_of_the_charges_tried_at_fermi_levels": "unknown, as one charge has no reliable energy", "formation_energy_in_r2scan_ev": 10.4, "correction_included_in_hse06_ev": 0.38, "bonds_of_the_added_Co": "O at 1.75, O at 1.81, O at 1.94, O at 1.95 Å", "atoms_with_most_spin": [{"atom": "Co105", "spin": 3.15}, {"atom": "O92", "spin": 0.31, "from_the_added_atom_angstrom": 1.8, "bonds": "Co at 1.75, Nb at 1.92 Å"}, {"atom": "O47", "spin": 0.19, "from_the_added_atom_angstrom": 1.8, "bonds": "Co at 1.81, Nb at 1.83 Å"}], "unpaired_electrons_tried_in_either_method": [0, 2, 4], "starts": {"HSE06": 2, "r²SCAN": 19}, "largest_force_ev_per_angstrom": 0.024, "relaxed_positions_of_atoms_that_moved_over_0.15_angstrom": {"Nb1": [0.75, 10.27, 6.11], "Nb2": [12.66, 1.12, 12.02], "Nb4": [5.32, 5.69, -1.23], "Nb5": [4.44, 4.39, 1.51], "Nb6": [7.45, 4.97, 6.76], "Nb7": [2.35, 2.22, 2.17], "Nb8": [11.33, 4.11, 4.22], "Nb11": [9.27, 1.13, 11.49], "Nb17": [5.69, 2.1, 11.22], "Nb19": [3.17, 7.87, 1.67], "O30": [4.82, 7.62, 2.78], "O32": [2.64, 11.11, 11.33], "O33": [6.0, 8.68, 7.32], "O36": [6.1, 8.08, 4.74], "O38": [5.5, 7.71, 9.93], "O41": [12.72, 10.2, 8.54], "O42": [7.32, 1.65, 11.82], "O43": [11.12, 3.43, 5.75], "O45": [4.29, 2.39, 1.25], "O46": [5.92, 4.99, 8.93], "O47": [11.78, 11.65, 1.77], "O48": [2.35, 9.59, 2.05], "O49": [8.16, 4.46, 5.21], "O50": [5.18, 12.19, 11.55], "O54": [2.03, 0.45, 1.52], "O57": [9.3, 1.39, 7.07], "O61": [10.97, 1.99, 11.77], "O65": [7.14, 0.44, 7.46], "O66": [2.61, 4.16, 1.34], "O68": [3.16, 9.2, 9.7], "O69": [2.11, 11.68, 6.66], "O70": [5.75, 5.55, 5.93], "O73": [4.69, 11.14, 2.52], "O77": [0.55, 2.65, 2.57], "O84": [4.65, 4.89, 3.28], "O87": [2.09, 7.25, 3.09], "O88": [1.91, 2.43, 11.54], "O89": [3.04, 2.15, 3.72], "O90": [4.47, 6.07, 0.68], "O93": [6.82, 7.73, 0.98], "O94": [6.97, 9.92, 2.81], "O96": [5.55, 3.99, -0.13], "O100": [4.05, -1.22, 7.81], "O101": [11.0, 9.62, 3.42], "O102": [1.33, 8.61, 5.62], "O104": [7.97, 6.81, 6.84]}}, {"charge": "−3", "unpaired_electrons": 3, "carriers": "on or beside the defect", "lowest_of_the_charges_tried_at_fermi_levels": "unknown, as one charge has no reliable energy", "formation_energy_in_r2scan_ev": 12.57, "correction_included_in_hse06_ev": 0.65, "bonds_of_the_added_Co": "O at 1.91, O at 1.91, O at 1.98, O at 2.00 Å", "atoms_with_most_spin": [{"atom": "Co105", "spin": 2.72}], "unpaired_electrons_tried_in_either_method": [1, 3], "starts": {"HSE06": 2, "r²SCAN": 17}, "largest_force_ev_per_angstrom": 0.02, "relaxed_positions_of_atoms_that_moved_over_0.15_angstrom": {"Nb1": [0.74, 10.29, 6.06], "Nb2": [12.67, 1.12, 12.01], "Nb4": [5.32, 5.68, -1.24], "Nb5": [4.46, 4.38, 1.51], "Nb6": [7.45, 4.97, 6.76], "Nb7": [2.35, 2.22, 2.15], "Nb8": [11.33, 4.11, 4.21], "Nb11": [9.31, 1.14, 11.43], "Nb17": [5.7, 2.1, 11.2], "Nb19": [3.18, 7.89, 1.67], "Nb28": [1.36, 10.05, 9.74], "O30": [4.84, 7.62, 2.76], "O32": [2.64, 11.09, 11.34], "O33": [5.99, 8.57, 7.29], "O34": [8.94, 1.82, 9.65], "O36": [6.08, 8.08, 4.73], "O38": [5.46, 7.72, 9.97], "O41": [12.43, 10.08, 8.58], "O42": [7.36, 1.66, 11.77], "O43": [11.13, 3.43, 5.75], "O45": [4.31, 2.4, 1.23], "O46": [5.92, 4.99, 8.91], "O47": [11.78, 11.76, 1.75], "O48": [2.42, 9.58, 2.07], "O49": [8.15, 4.45, 5.21], "O50": [5.21, 12.19, 11.55], "O53": [10.67, 10.9, 6.6], "O54": [2.08, 0.46, 1.5], "O56": [8.71, 0.56, 4.6], "O57": [9.24, 1.46, 6.93], "O61": [10.98, 2.02, 11.66], "O65": [7.17, 0.39, 7.47], "O66": [2.63, 4.18, 1.33], "O68": [3.09, 9.29, 9.49], "O69": [2.22, 11.43, 6.91], "O70": [5.75, 5.55, 5.93], "O72": [4.67, 11.31, 5.3], "O73": [4.7, 11.11, 2.53], "O77": [0.56, 2.65, 2.57], "O84": [4.65, 4.89, 3.28], "O87": [2.1, 7.23, 3.08], "O88": [1.92, 2.46, 11.56], "O89": [3.07, 2.17, 3.69], "O90": [4.5, 6.05, 0.67], "O94": [6.99, 9.9, 2.81], "O95": [8.53, 8.22, 4.44], "O96": [5.57, 3.99, -0.15], "O97": [6.99, 6.08, 3.4], "O100": [4.36, -1.19, 7.91], "O101": [10.89, 9.63, 3.43], "O104": [7.99, 6.78, 6.84], "Co105": [0.73, 10.42, 2.75]}}, {"charge": "−4", "unpaired_electrons": 2, "carriers": "some trapped elsewhere in the film", "lowest_of_the_charges_tried_at_fermi_levels": "unknown, as one charge has no reliable energy", "formation_energy_in_r2scan_ev": 15.78, "correction_included_in_hse06_ev": 0.84, "bonds_of_the_added_Co": "O at 1.91, O at 1.92, O at 1.98, O at 2.00 Å", "atoms_with_most_spin": [{"atom": "Co105", "spin": 2.72}, {"atom": "Nb4", "spin": -0.67, "from_the_added_atom_angstrom": 7.7, "bonds": "O at 1.86, O at 2.00, O at 2.02, O at 2.12, O at 2.13, O at 2.23 Å"}], "other_minima": [{"uncorrected_energy_over_this_in_hse06_ev": 0.0, "unpaired_electrons": 4}], "unpaired_electrons_tried_in_either_method": [0, 2, 4], "starts": {"HSE06": 4, "r²SCAN": 19}, "largest_force_ev_per_angstrom": 0.021, "relaxed_positions_of_atoms_that_moved_over_0.15_angstrom": {"Nb1": [0.75, 10.29, 6.07], "Nb2": [12.67, 1.12, 12.01], "Nb4": [5.3, 5.69, -1.29], "Nb5": [4.46, 4.38, 1.47], "Nb6": [7.43, 4.96, 6.78], "Nb7": [2.36, 2.23, 2.14], "Nb8": [11.34, 4.1, 4.21], "Nb11": [9.31, 1.13, 11.45], "Nb17": [5.72, 2.13, 11.22], "Nb19": [3.17, 7.9, 1.66], "Nb28": [1.35, 10.06, 9.73], "O30": [4.83, 7.61, 2.75], "O32": [2.63, 11.09, 11.35], "O33": [5.95, 8.59, 7.23], "O34": [8.93, 1.81, 9.67], "O36": [6.09, 8.07, 4.71], "O38": [5.5, 7.82, 9.94], "O41": [12.37, 10.09, 8.58], "O42": [7.36, 1.63, 11.79], "O43": [11.15, 3.38, 5.73], "O45": [4.3, 2.38, 1.25], "O46": [5.95, 4.99, 8.82], "O47": [11.77, 11.77, 1.76], "O48": [2.41, 9.58, 2.07], "O49": [8.15, 4.47, 5.22], "O50": [5.19, 12.21, 11.58], "O54": [2.07, 0.47, 1.52], "O57": [9.27, 1.41, 6.98], "O61": [10.97, 2.02, 11.67], "O65": [7.17, 0.38, 7.47], "O66": [2.63, 4.17, 1.28], "O68": [3.06, 9.32, 9.45], "O69": [2.24, 11.4, 6.93], "O70": [5.74, 5.52, 5.9], "O72": [4.69, 11.31, 5.33], "O73": [4.69, 11.1, 2.55], "O77": [0.55, 2.69, 2.52], "O84": [4.65, 4.89, 3.24], "O87": [2.1, 7.22, 3.08], "O88": [1.91, 2.44, 11.54], "O89": [3.03, 2.18, 3.71], "O90": [4.49, 6.05, 0.63], "O94": [7.0, 9.9, 2.81], "O95": [8.54, 8.2, 4.46], "O96": [5.6, 3.94, -0.12], "O97": [6.99, 6.08, 3.39], "O100": [4.4, -1.15, 7.96], "O101": [10.89, 9.63, 3.44], "O104": [7.96, 6.78, 6.87], "Co105": [0.73, 10.42, 2.76]}}], "notes_on_the_results": {"warnings": ["A later check found that this learned potential's quench tends to leave Nb₂O₅ too open. We haven't tested how that affects the defects."]}}